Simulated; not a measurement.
{"formula": "Fr2RbMoF6", "space_group": "Fm-3m", "property": "effective masses", "method": {"name": "r²SCAN+U without spin–orbit coupling or phonons, as the bare bands' conductivity masses, averaged over each edge's carriers at 300 K", "program": "The DFT code and BoltzTraP2 26.3.1"}, "notes": ["The distance to the next band is the least at one k-point, among the states within 0.1 eV of the edge.", "A density-of-states mass is that of one band with both spins which would hold as many carriers.", "Spin–orbit coupling on its heavy atoms can change the masses markedly.", "The moments are held in their order, which a real crystal may have lost at 300 K. Another order, even of nearly the same energy, can halve or double a heavy mass.", "These masses can depend strongly on the U, and with the same U two codes differed by a quarter in one of our tests. Real carriers in such a crystal may hop as small polarons, which are left out.", "The remaining notes are on the crystal's structure and ground state.", "Nearly all the compounds of Fr from which the hull is built are copies of like elements' compounds, so a missing competing phase is likelier than usual.", "The gap in r²SCAN+U may be too narrow, but a U on Mo or W can also open a gap in a crystal that is really a metal.", "r²SCAN+U can choose the wrong magnetic order, or give one to a crystal that really has none."], "caution": "Some of these results are doubtful; see the notes after them.", "structure": {"cell": {"a": 9.487}, "sites": [["Fr", "8c", 0.25, 0.25, 0.25], ["Rb", "4a", 0, 0, 0], ["Mo", "4b", 0.5, 0.5, 0.5], ["F", "24e", 0.2821, 0, 0]], "relaxed_in": "r²SCAN+U (U = 2.7 eV on Mo)", "starting_structure": "a guess, made by putting other elements into another crystal's structure, with its cell estimated from like compounds, by learned potentials and a fit to DFT's volumes"}, "values": {"electron_mass_mₑ": 0.41, "electron_density_of_states_mass_mₑ": 0.26, "effective_density_of_conduction_states_at_300_K_per_cm3": 3.3e+18, "conduction_bottom_at": "Γ", "distance_to_the_next_conduction_band_of_its_spin_eV": 1.25, "distance_to_the_conduction_bottom_of_the_other_spin_eV": 0.14, "hole_mass_mₑ": 40, "hole_density_of_states_mass_mₑ": 32, "effective_density_of_valence_states_at_300_K_per_cm3": 4.6e+21, "valence_top_at": "W", "distance_to_the_next_valence_band_of_its_spin_eV": 0.0, "distance_to_the_valence_top_of_the_other_spin_eV": "over 3"}, "ground_state": {"method": "r²SCAN+U", "program": "dft", "energy_above_hull_meV_per_atom": 0, "magnetic_order": "ferromagnetic", "kind_of_order_is_decided_in_this_method": false}, "notes_on_the_results": {"notes": ["Holes, whose edge lies at W: 39.7 mₑ in all directions. Their density-of-states mass, that of one band with both spins which would hold as many carriers as all their valleys do, is 32.1 mₑ. At the edge's own wavevector, the next band of its spin lies 0.05 eV lower. Among the states within 0.1 eV of the edge, that vertical distance falls to zero. The other spin's edge lies about 3.22 eV lower.", "HSE06 puts the valence top at X, so the holes' masses may differ from these.", "The remaining notes are on the crystal's structure and ground state.", "The magnetic order is undecided, since the lowest states are too close to rank with confidence.", "The gap depends on the order: in r²SCAN+U and on the same k-points, another state, with opposed spins and no net moment, has a gap that is 0.07 eV wider."], "on_the_method": {"known_error": "We have no test on magnets or on bands as narrow as its holes', whose masses depend strongly on the functional and the U, and whose real carriers often hop as small polarons."}}, "run_times": {"this_property": ["r²SCAN+U single point with band energies, 4 runs (10 atoms, 6×6×6 k-mesh, spin-polarised): from 17 s (bands at 10 k-points) to 64 s (bands at 24 k-points) on 4 vCPUs, summing to 1.9 min.", "r²SCAN+U single point with band energies, 3 runs (10 atoms, 6×6×6 k-mesh, spin-polarised): from 21 s (bands at 73 k-points) to 38 s (bands at 320 k-points) on 16 vCPUs (Intel Xeon), summing to 91 s.", "BoltzTraP2, band interpolation and Boltzmann transport (10 atoms, 5 bands, 83 irreducible k-points): 5 s on 4 vCPUs (AMD EPYC).", "Together these used 32 vCPU-minutes."]}}